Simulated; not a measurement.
{"formula": "AgTa2O6", "space_group": "P4/mmm", "property": "electric field gradients and quadrupole couplings", "method": {"name": "r²SCAN", "program": "dft", "known_error": "In our tests on 74 crystals, none a known magnet or with a U, 83 quadrupole couplings lay typically 10% from the measured ones, but small ones can be far off, and in four salts with nearly degenerate d orbitals Fe's Mössbauer splittings were mostly 1.6 to 3 times too large."}, "notes": ["The gradients are for atoms at rest. Vzz is the tensor's principal value of largest size. A coupling is the size of eQVzz/h, for the isotope's tabulated quadrupole moment Q (Stone, IAEA, INDC(NDS)-0833, 2021). A site's number counts its element's sites in the structure's order.", "Spin–orbit coupling is left out, which can move the gradients at and beside Ta. In our tests it moved some heavy elements' by next to nothing, and Bi's in Bi₂Se₃ by over half.", "The gradients are those of the magnetic state, whose order, uneven filling of the orbitals or slight distortion can give a site a gradient or an asymmetry that the structure's symmetry forbids. Where it makes a site's atoms differ, the largest is given. An NQR line leaves out the hyperfine field of that order, which would split it.", "The remaining notes are on the crystal's structure and ground state.", "Without a U, r²SCAN can turn an insulating oxide or halide with moments into a metal.", "r²SCAN can give a metal moments that are too large, or that the real one lacks, and can choose the wrong order."], "caution": "Some of these results are doubtful; see the notes after them.", "structure": {"cell": {"a": 3.906, "c": 7.978}, "sites": [["Ag", "1a", 0, 0, 0], ["Ta", "2h", 0.5, 0.5, 0.2605], ["O", "1c", 0.5, 0.5, 0], ["O", "1d", 0.5, 0.5, 0.5], ["O", "4i", 0, 0.5, 0.2366]], "relaxed_in": "r²SCAN", "starting_structure": "a calculated one from the Open Quantum Materials Database"}, "values": {"sites": {"Ag": {"Vzz_1e21_V_per_m2": -2.08, "asymmetry": 0.0}, "Ta": {"Vzz_1e21_V_per_m2": 7.79, "asymmetry": 0.0, "isotope": "181Ta", "quadrupole_coupling_size_MHz": 597, "highest_NQR_line_MHz": 128}, "O1": {"Vzz_1e21_V_per_m2": -2.85, "asymmetry": 0.0, "Vzz_axis": "along c (towards a neighbouring Ta)", "isotope": "17O", "quadrupole_coupling_size_MHz": 1.76, "highest_NQR_line_MHz": 0.529}, "O2": {"Vzz_1e21_V_per_m2": 0.89, "asymmetry": 0.0, "Vzz_axis": "along c (towards a neighbouring Ta)", "isotope": "17O", "quadrupole_coupling_size_MHz": 0.553, "highest_NQR_line_MHz": 0.166}, "O3": {"Vzz_1e21_V_per_m2": 0.38, "asymmetry": 0.81, "Vzz_axis": "at right angles to c (towards a neighbouring Ta)", "isotope": "17O", "quadrupole_coupling_size_MHz": 0.234, "highest_NQR_line_MHz": 0.064}}}, "ground_state": {"method": "r²SCAN", "program": "dft", "energy_above_hull_meV_per_atom": 124, "magnetic_order": "ferromagnetic"}, "notes_on_the_results": {"notes": ["By Löwdin's projections, O1's p orbital along the axis of Vzz holds 1.68 electrons, and the two across it 1.60 each on average; O2's p orbital along the axis of Vzz holds 1.61 electrons, and the two across it 1.65 each on average; O3's p orbital along the axis of Vzz holds 1.63 electrons, and the two across it 1.66 each on average. These counts move charge from anions to cations, so they compare only between sites with like neighbours, and to about 0.03 electron. In our tests an imbalance of under 0.2 electron followed the gradient poorly.", "At Ag and Ta, a coarser mesh of k-points may change the gradient by up to a quarter, or by 0.04 × 10²¹ V/m² where it is small.", "Where the asymmetry is near 1, Vzz's sign and axis say little."]}, "run_times": {"this_property": ["r²SCAN single point with electric field gradients, 2 runs (9 atoms, spin-polarised): 30 s (1,536 k-points) and 45 s (3,150 k-points) on 16 vCPUs (Intel Xeon).", "r²SCAN single point (9 atoms, 784 k-points, spin-polarised): 68 s on 4 vCPUs (Intel Xeon).", "Together these used 25 vCPU-minutes."]}}